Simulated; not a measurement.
{"what": "The least recoil energy that knocks WCl off a surface, as in sputtering and in the ion step of plasma atomic layer etching", "surface": "bare W(110), then modified (added Cl: 4 in the cell, or 4.7 per nm²)", "kick": "It's given to the group WCl, led by its W, with ligands that it shared with its neighbours, along the outward normal. All its atoms get the same velocity, whereas a real collision usually hits one. Of a recoil of the W alone, only 84% would be the motion of the group as a whole, so its threshold could be quite different.", "series": "Other records change the material, its ending, the modifier, its coverage, the kicked atoms or the angle.", "method": "Born–Oppenheimer molecular dynamics in plane-wave PAW DFT, with r²SCAN in VASP, a cutoff of 400 eV and no dipole correction. It has a shifted 2×2 mesh, Gaussian smearing of 0.2 eV, whose free energy it follows, and the PAW files Cl and W.", "search": "The kicked atoms are given one common velocity, and the rest start still, at 0 K. Velocity Verlet moves them on VASP's forces, with no thermostat and a time step that keeps each move under about 0.1 Å. As bonds stretch, the electrons are solved again from spin-polarised starts, and a lower state is taken. A trial near the threshold then goes back to about where that state became the lower. The energy that it still gains is added to the outward motion of the kicked atoms and their ligands. A trial ends once the leading atom has turned back, or has come clear, with whatever it carries, by 2.5 Å more than the covalent radii's sum and at least 4 Å, or by 0.8 Å less once it's over the whole slab and pulled by under 0.2 eV/Å. One that does neither in 1.6 ps or 700 steps, or that nears the slab's next image, counts as not leaving. One that is clear counts as leaving if it has energy to spare. That is its kinetic energy along the normal, less the binding that remains and the numerical drift of the total energy, of which a hot molecule, or one with atoms that weren't kicked, is charged only its rise's share. The binding comes from the slab and the fragment calculated apart, each neutral and as it stands. Kicks are tried until one that takes it off and one that doesn't lie within 6%. That assumes that a stronger kick never does less, which can fail where the atom runs into others or can take them with it. Where that seemed likely, a weaker kick was tried too.", "limits": "This is one site and one direction, and counts only the first flight. What leaves is taken to be neutral, and the electrons stay in their lowest state that was found. Their total spin is free to change, which a real flight may be too quick for, and would then cost more. There are no vibrations, which would spread the threshold, and no spin–orbit coupling, which would lower it for a heavy open-shell atom. It isn't the ion energy at which sputtering begins, since an ion passes on only part of its energy, and that has to be turned outwards.", "check_against_measurements": "Three thresholds in r²SCAN were checked against electron-beam damage. A threshold's largest part is the energy to free an atom, which was checked by 24 elements' cohesive energies, without zero-point or spin–orbit terms. In r²SCAN those are a mean of 0.36 eV (6%) off, and the differences between elements 0.51 eV (25%), of which 94% have the right sign. The three thresholds meet the marks that were set beforehand, but those differences miss theirs, of 20%, so a comparison between elemental solids is rough. W's own cohesive energy is 8.06 eV, 9.4% under the measured one (Kittel, 2005). Its bonds to other elements weren't checked.", "slab": "W₆₀Cl₄, over 85 Å². The slab was cut from the bulk crystal, with 5 atomic layers. The lowest 2 are held at the bulk's places. The modified layer is the lowest, in r²SCAN+rVV10 in our DFT code, of those that learned potentials proposed after 8,152 trial structures. A plasma leaves a layer that is less ordered, and often thicker. Its lattice is r²SCAN+rVV10's, from our DFT code. Its free atoms were relaxed in r²SCAN in VASP, to a largest force of 0.04 eV/Å.", "threshold_in_r²SCAN": {"eV": 13.1, "between_eV": [13.12, 13.84], "found": "where the spare energy vanishes, by interpolation", "the_W_leaves_just_above_it_as": "WCl", "ratio_to_the_frozen_removal_energy": 1.27}, "the_kicked_atoms": {"about": "In r²SCAN, before the kick. Bonds are judged by distance, up to 1.25 times the covalent radii's sum, but none is counted between a compound's cations, and only one for an H on a non-metal. Bader's charges scatter by about 0.1 e between like atoms.", "kicked_mass_Da": 219.3, "depth_of_the_W_under_the_highest_atom_Å": 1.83, "bonds_to_the_rest_Å": {"W–W": [2.66, 2.68, 2.75, 2.77, 2.88, 2.9, 3.11, 3.14, 3.15, 3.22], "W–Cl": [2.62], "Cl–W": [2.49, 2.56]}, "bonds_within_the_group_Å": {"W–Cl": [2.61]}, "in_the_way": "Going straight, a kicked W would pass 1.88 Å from Cl 60. They're 2.62 Å apart at rest, and their covalent radii sum to 2.64. So it probably has to squeeze past, and the threshold may not be a measure of its bonds alone.", "Bader_charges_e": {"the_kicked_W": 0.23, "the_whole_group": -0.36, "mean_of_the_atoms_that_hold_it": {"Cl": -0.59, "W": 0.11}}}, "frozen_removal_energy": {"about": "The energy to take the kicked atoms far away with every atom frozen, theirs and the slab's, as single points on the r²SCAN structure. The slab and the free atoms are each neutral, and each the lowest that a few starting spins led to. The other methods start from r²SCAN's electronic states, and only rVV10 has long-range dispersion. Nothing relaxes, so it's more than a desorption energy.", "eV": {"r²SCAN": 10.35, "r²SCAN+rVV10": 10.94, "PBEsol": 11.75, "RPBE": 9.16}, "the_methods": "agree that it costs energy", "spread_eV": 2.59, "spread_%_of_r²SCAN's": 25.0, "moments_in_r²SCAN_μB": {"free WCl": 5, "the slab that is left": 0.0}}, "trials_in_r²SCAN": [{"kick_eV": 13.12, "outcome": "WCl comes clear, but would fall back", "after_fs": 374, "steps_calculated": 98, "highest_rise_of_the_group's_centre_Å": 4.59, "kinetic_energy_along_the_normal_eV": 0.12, "binding_that_remains_eV": 0.15, "spare_eV": -0.01, "gained_by_changes_of_spin_state_eV": 0.02, "drift_of_the_total_energy_%_of_the_kick": -0.2}, {"kick_eV": 13.84, "outcome": "WCl leaves", "after_fs": 286, "steps_calculated": 80, "highest_rise_of_the_group's_centre_Å": 4.8, "kinetic_energy_along_the_normal_eV": 0.79, "binding_that_remains_eV": 0.13, "spare_eV": 0.68, "gained_by_changes_of_spin_state_eV": 0.02, "drift_of_the_total_energy_%_of_the_kick": -0.2}, {"kick_eV": 14.78, "outcome": "WCl leaves", "after_fs": 249, "steps_calculated": 74, "highest_rise_of_the_group's_centre_Å": 4.98, "kinetic_energy_along_the_normal_eV": 1.78, "binding_that_remains_eV": 0.11, "spare_eV": 1.71, "gained_by_changes_of_spin_state_eV": 0.03, "drift_of_the_total_energy_%_of_the_kick": -0.3}], "the_slowest_flight_that_left": {"about": "In r²SCAN, after the kick of 13.84 eV. The rise, the kinetic energy and the pull are along the normal, for the centre of mass of the kicked atoms with any ligands that hung on them, less any that have broken away. Their moment is that within the PAW spheres, which hold only part of it.", "columns": ["fs", "rise_Å", "kinetic_energy_eV", "the_cell's_potential_energy_eV", "pull_back_eV_per_Å", "moment_μB"], "rows": [[15.72, 0.54, 12.21, 1.59, 5.12, 0.0], [32.84, 1.06, 9.35, 3.67, 5.0, 0.0], [52.0, 1.58, 7.33, 4.93, 3.36, 1.85], [69.56, 2.0, 5.94, 6.6, 3.28, 2.41], [95.32, 2.54, 4.24, 8.07, 2.93, 3.21], [124.28, 3.05, 2.89, 9.4, 2.39, 3.59], [158.89, 3.55, 1.87, 10.38, 1.71, 3.68], [201.78, 4.04, 1.2, 10.9, 1.02, 3.85], [255.19, 4.54, 0.86, 10.79, 0.37, 3.91]], "hardest_pull_eV_per_Å": 5.64, "at_a_rise_of_Å": 0.8, "as_WCl_comes_clear": {"angle_from_the_normal_deg": 27, "kinetic_energy_of_its_sideways_motion_eV": 0.21, "kinetic_energy_of_its_rotation_and_vibration_eV": 0.75, "kinetic_energy_of_the_slab_eV": 1.25, "largest_move_of_an_atom_of_the_slab_Å": 1.08}}, "tests_of_the_method": {"The frozen removal energy in r²SCAN on a shifted 4×4 mesh": {"eV": 10.41, "difference_eV": 0.06, "difference_%": 0.6}}, "structure": {"about": "In Å, with atoms counted from 0.", "cell": [[10.485, 0.0, 0.0], [-3.813, 8.088, 0.0], [0.0, 0.0, 24.8]], "symbols": ["W", "W", "W", "W", "W", "W", "W", "W", "W", "W", "W", "W", "W", "W", "W", "W", "W", "W", "W", "W", "W", "W", "W", "W", "W", "W", "W", "W", "W", "W", "W", "W", "W", "W", "W", "W", "W", "W", "W", "W", "W", "W", "W", "W", "W", "W", "W", "W", "W", "W", "W", "W", "W", "W", "W", "W", "W", "W", "W", "W", "Cl", "Cl", "Cl", "Cl"], "positions": [[-0.477, 4.718, 2.0], [0.0, 7.414, 2.0], [1.43, 0.674, 2.0], [1.906, 3.37, 2.0], [2.383, 6.066, 2.0], [4.289, 2.022, 2.0], [4.766, 4.718, 2.0], [5.242, 7.414, 2.0], [6.672, 0.674, 2.0], [7.149, 3.37, 2.0], [-2.86, 6.066, 2.0], [-0.953, 2.022, 2.0], [0.953, 5.392, 4.235], [5.242, 0.0, 4.235], [2.86, 1.348, 4.235], [3.336, 4.044, 4.235], [3.813, 6.74, 4.235], [5.719, 2.696, 4.235], [6.196, 5.392, 4.235], [0.0, 0.0, 4.235], [8.102, 1.348, 4.235], [-1.906, 4.044, 4.235], [-1.43, 6.74, 4.235], [0.477, 2.696, 4.235], [2.385, 6.063, 6.466], [6.67, 0.678, 6.471], [4.29, 2.022, 6.467], [4.768, 4.718, 6.469], [5.239, 7.416, 6.47], [7.149, 3.368, 6.471], [-2.86, 6.065, 6.47], [1.429, 0.67, 6.467], [-0.954, 2.026, 6.468], [-0.479, 4.717, 6.467], [0.0, 7.411, 6.471], [1.909, 3.367, 6.47], [3.813, 6.738, 8.7], [8.093, 1.369, 8.721], [5.71, 2.702, 8.714], [6.205, 5.38, 8.693], [-0.003, -0.002, 8.7], [-1.908, 4.053, 8.712], [-1.42, 6.741, 8.706], [2.844, 1.338, 8.694], [0.474, 2.683, 8.695], [0.967, 5.395, 8.694], [5.259, -0.006, 8.693], [3.337, 4.041, 8.704], [5.226, 7.451, 10.833], [-0.908, 1.964, 10.866], [7.095, 3.452, 10.967], [-2.898, 6.087, 10.856], [1.422, 0.761, 10.882], [-0.493, 4.677, 10.827], [0.004, 7.324, 10.866], [4.313, 2.0, 10.813], [1.982, 3.324, 10.861], [2.315, 6.117, 10.881], [6.696, 0.604, 10.861], [4.786, 4.778, 10.874], [8.976, 3.422, 12.796], [3.002, 4.693, 12.79], [5.947, 1.984, 12.79], [-1.716, 7.411, 12.785]], "held_atoms": [0, 1, 2, 3, 4, 5, 6, 7, 8, 9, 10, 11, 12, 13, 14, 15, 16, 17, 18, 19, 20, 21, 22, 23], "kicked_atoms": [50, 62], "direction_of_the_kick": [0, 0, 1], "moves_of_over_0.2_Å_by_the_end_of_the_trial_at_13.84_eV": {"W 50": [-1.34, -0.68, 4.91], "W 54": [0.04, 0.1, 0.19], "W 56": [0.12, 0.01, 0.22], "W 57": [0.11, 0.13, 0.12], "W 59": [0.26, -0.14, 0.06], "Cl 60": [1.07, -0.14, -0.09], "Cl 61": [0.2, 0.11, 0.07], "Cl 62": [0.94, 2.29, 4.27]}}, "run_times": ["r²SCAN relaxation in VASP (64 atoms): 998 s on 32 vCPUs (Intel Xeon).", "single point in VASP (r²SCAN), 7 runs (62 to 64 atoms): 231 to 906 s each on 32 vCPUs (AMD EPYC, Intel Xeon).", "single points of a free atom or molecule in VASP, in several spin states (r²SCAN), 4 runs (2 atoms): 164 to 240 s each on 16 vCPUs (AMD EPYC, Intel Xeon).", "a leg of a r²SCAN trajectory in VASP, 9 runs (64 atoms): 3,016 to 6,035 s each on 32 vCPUs (AMD EPYC, Intel Xeon).", "single points in VASP (r²SCAN, r²SCAN+rVV10, PBEsol, RPBE), 2 runs (62 to 64 atoms): 382 to 475 s each on 32 vCPUs (AMD EPYC).", "single points of a free atom or molecule in VASP, in several spin states (r²SCAN, r²SCAN+rVV10, PBEsol, RPBE) (2 atoms): 246 s on 16 vCPUs (AMD EPYC).", "r²SCAN single point in VASP, with Bader's charges by critic2 (64 atoms): 367 s on 32 vCPUs (Intel Xeon)."]}